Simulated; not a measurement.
{"material": "amorphous Nb₀.₈Y₀.₂O₂.₃ on Si", "family": "amorphous insulators on silicon, germanium and other cubic channels", "design": {"channel": "Si", "host": "Nb", "guest": "Y", "share": 0.2, "nitrogen": 0}, "what": "one cell of amorphous Nb₀.₈Y₀.₂O₂.₃", "formula": "Nb24Y6O69", "method": "Quenched from the melt with the learned potential PET-MAD, which also gave the vibrations, and relaxed with its cell in r²SCAN (our DFT code). The gap with vibrations is from one snapshot, so its difference from the gap at rest is noisy. A gap is at Γ. It passes over one filled level for every 20 anions, and up to as many empty ones that are spread over fewer than ten atoms. The number of empty levels that are passed over is 1 in r²SCAN, 1 in HSE06, and in dielectric-dependent PBE0 1 at rest and 0 in the snapshot. So those four gaps may not all end on the same level. With no empty level passed over in each, and the same filled ones, the gaps would be 3.61, 4.64, 5.46 and 5.24 eV. Our DFT code is version 0.2.0, and VASP is version 6.6.1, in our patched build r10. PET-MAD gives forces in two ways, as the gradient of its energy and by a quicker direct prediction, which needn't agree with it. This cell was quenched with the gradient, and the glasses in the method's own check against measurements with the direct forces. The optical permittivity is from r²SCAN in VASP.", "check_against_measurements": {"summary": "This method failed its check, against internal photoemission from one group on 12 channels and photoemission from seven groups on silicon. Between channels, a change in the insulator's conduction edge over the channel's valence edge was 0.68 eV off (root mean square), where 0.5 was allowed and predicting no change gives 0.70. A change of insulator was 0.69 eV off for electrons, against 0.64, and 0.87 for holes, against 0.92. Without silica, both were about twice as far off as predicting no change. Against internal photoemission, the conduction edges of insulators other than silica lay 0.5 eV too low on silicon, on average, and 0.5 eV too high on germanium. Barriers for holes were 0.7 eV too high on average, and Al₂O₃'s and HfO₂'s on silicon 0.9 to 2.3 eV too high. Nine of the alloy channels weren't compared, SiGe among them. The channel's gap, which the barrier for electrons subtracts, is unchecked, as are the density, the permittivity and the bonds.", "properties": {}}, "caveats": ["By our own rule, a cell is partly crystallised if its cations' strongest Bragg peak is over half a perfect crystal's. Glassy ones have 0.15 to 0.4 of it, and some lie between.", "The hybrid's gaps of these glasses can miss those of real films by about 2 eV either way. Silica's is 9.9 eV against a measured 8.9 (Afanas'ev and Stesmans, 2000)."], "quench_ps": 14.1, "partly_crystallised": false, "density_g_cm3": 3.92, "optical_permittivity_zz": 3.919, "gap_ev": {"r2scan": 3.74, "hse06": 4.776, "dielectric_dependent_pbe0": 5.589, "dielectric_dependent_pbe0_with_vibrations": 5.241}, "cations": {"Nb": {"anions_around": 5.125, "median_bond_angstrom": 1.937}, "Y": {"anions_around": 6.5, "median_bond_angstrom": 2.304}}, "largest_force_left_ev_angstrom": 0.032, "structure_from_learned_potential": {"lattice_angstrom": [[11.786, 0.0, 0.0], [0.0, 11.786, 0.0], [0.0, 0.0, 11.786]], "sites_fractional": [["Nb", 0.7286, 0.0135, 0.655], ["Nb", 0.5422, 0.5507, 0.5976], ["Nb", 0.9136, 0.2881, 0.1945], ["Y", 0.0214, 0.4073, 0.7697], ["Y", 0.4043, 0.2888, 0.5029], ["O", 0.2019, 0.0561, 0.0443], ["O", 0.053, 0.3075, 0.127], ["Nb", 0.649, 0.7799, 0.205], ["O", 0.7047, 0.2541, 0.797], ["O", 0.8525, 0.986, 0.7475], ["O", 0.7909, 0.1537, 0.6134], ["O", 0.0449, 0.4662, 0.9647], ["O", 0.376, 0.1302, 0.8658], ["Nb", 0.8216, 0.2579, 0.9018], ["O", 0.2775, 0.8609, 0.3319], ["O", 0.7473, 0.9085, 0.5388], ["O", 0.5048, 0.4483, 0.4947], ["O", 0.1917, 0.7602, 0.1142], ["O", 0.313, 0.4014, 0.3753], ["O", 0.6345, 0.4421, 0.6835], ["O", 0.7211, 0.59, 0.9503], ["O", 0.8915, 0.5377, 0.4546], ["Nb", 0.6689, 0.7351, 0.8905], ["O", 0.9462, 0.6582, 0.8964], ["Nb", 0.2784, 0.1394, 0.1532], ["O", 0.8626, 0.733, 0.414], ["Y", 0.0318, 0.0543, 0.3255], ["Nb", 0.843, 0.6403, 0.5786], ["O", 0.0765, 0.9181, 0.7342], ["O", 0.9086, 0.1249, 0.1955], ["O", 0.4331, 0.5531, 0.7248], ["O", 0.8489, 0.9871, 0.3565], ["O", 0.7936, 0.3559, 0.5219], ["O", 0.2884, 0.2845, 0.0918], ["O", 0.6093, 0.0501, 0.3614], ["Y", 0.9197, 0.8231, 0.8102], ["Nb", 0.3388, 0.7715, 0.4679], ["O", 0.1793, 0.309, 0.8856], ["O", 0.573, 0.2352, 0.5663], ["O", 0.57, 0.9916, 0.9804], ["Nb", 0.1444, 0.7921, 0.2703], ["O", 0.4043, 0.0488, 0.2011], ["O", 0.7341, 0.6532, 0.2633], ["O", 0.1879, 0.1443, 0.2752], ["Nb", 0.9492, 0.3656, 0.4668], ["Nb", 0.7458, 0.0961, 0.2791], ["Nb", 0.2743, 0.2169, 0.7895], ["O", 0.0902, 0.4523, 0.4279], ["Nb", 0.7119, 0.9963, 0.0272], ["O", 0.8038, 0.1023, 0.9513], ["O", 0.5299, 0.7779, 0.8418], ["Nb", 0.2918, 0.5569, 0.8004], ["O", 0.7645, 0.2431, 0.3075], ["O", 0.9525, 0.2291, 0.8214], ["O", 0.6031, 0.7446, 0.0645], ["O", 0.5947, 0.0071, 0.7281], ["O", 0.7567, 0.7258, 0.7591], ["Y", 0.4524, 0.9608, 0.8403], ["Nb", 0.2059, 0.5006, 0.3335], ["O", 0.2526, 0.6546, 0.3651], ["O", 0.991, 0.0104, 0.5206], ["O", 0.005, 0.3057, 0.6029], ["O", 0.8934, 0.5797, 0.1268], ["O", 0.6831, 0.6267, 0.5613], ["O", 0.1896, 0.4842, 0.1754], ["Nb", 0.902, 0.8802, 0.4744], ["O", 0.4465, 0.6702, 0.5211], ["Nb", 0.8877, 0.5992, 0.2934], ["O", 0.7667, 0.8589, 0.9395], ["O", 0.2317, 0.7837, 0.5796], ["O", 0.2363, 0.7025, 0.7956], ["O", 0.3347, 0.9482, 0.6963], ["O", 0.0385, 0.657, 0.2823], ["O", 0.2823, 0.5007, 0.9503], ["O", 0.4318, 0.9007, 0.4783], ["O", 0.6767, 0.1127, 0.1386], ["O", 0.3935, 0.1225, 0.42], ["O", 0.0961, 0.9288, 0.1903], ["Nb", 0.2194, 0.8577, 0.7353], ["Nb", 0.4587, 0.0013, 0.3516], ["Nb", 0.1723, 0.4007, 0.0325], ["O", 0.8255, 0.3153, 0.0627], ["O", 0.9809, 0.2438, 0.3722], ["O", 0.0442, 0.8597, 0.3812], ["O", 0.9137, 0.5414, 0.6714], ["O", 0.3441, 0.2969, 0.6736], ["O", 0.8553, 0.42, 0.867], ["O", 0.1841, 0.4856, 0.7201], ["Nb", 0.1575, 0.895, 0.0285], ["Nb", 0.6919, 0.3008, 0.6328], ["O", 0.0248, 0.8807, 0.9607], ["Nb", 0.8758, 0.5482, 0.9723], ["O", 0.5286, 0.8375, 0.2829], ["Y", 0.9941, 0.1049, 0.6773], ["O", 0.7406, 0.9075, 0.1708], ["O", 0.1695, 0.1322, 0.7159], ["O", 0.9018, 0.4297, 0.2852], ["O", 0.9255, 0.7802, 0.6146], ["O", 0.264, 0.8899, 0.9015]]}, "structure_after_r2scan": {"lattice_angstrom": [[11.774, 0.372, 0.32], [0.372, 11.928, 0.114], [0.32, 0.114, 11.686]], "sites_fractional": [["Nb", 0.7328, 0.0287, 0.6664], ["Nb", 0.5442, 0.5591, 0.5823], ["Nb", 0.909, 0.291, 0.2031], ["Y", 0.0219, 0.3961, 0.7705], ["Y", 0.4221, 0.3012, 0.5028], ["O", 0.2201, 0.0361, 0.0494], ["O", 0.0457, 0.3162, 0.1285], ["Nb", 0.6517, 0.7843, 0.2055], ["O", 0.7028, 0.2795, 0.811], ["O", 0.8582, 0.9875, 0.7493], ["O", 0.7976, 0.1666, 0.6312], ["O", 0.0478, 0.4746, 0.9641], ["O", 0.369, 0.1219, 0.8596], ["Nb", 0.8183, 0.2616, 0.9122], ["O", 0.2762, 0.838, 0.3049], ["O", 0.7524, 0.9227, 0.5517], ["O", 0.5288, 0.451, 0.4829], ["O", 0.1826, 0.7477, 0.1023], ["O", 0.3245, 0.407, 0.3738], ["O", 0.6159, 0.4524, 0.6895], ["O", 0.7244, 0.5885, 0.9483], ["O", 0.894, 0.5388, 0.4657], ["Nb", 0.6775, 0.7339, 0.891], ["O", 0.9388, 0.6689, 0.9103], ["Nb", 0.2837, 0.1299, 0.148], ["O", 0.8605, 0.735, 0.4263], ["Y", 0.0314, 0.05, 0.3263], ["Nb", 0.8428, 0.6483, 0.598], ["O", 0.0873, 0.9259, 0.7281], ["O", 0.9117, 0.1271, 0.1986], ["O", 0.4118, 0.5697, 0.6947], ["O", 0.8533, 0.9776, 0.3514], ["O", 0.7895, 0.3641, 0.5291], ["O", 0.2801, 0.2737, 0.0815], ["O", 0.6204, 0.041, 0.3725], ["Y", 0.9315, 0.8259, 0.8094], ["Nb", 0.3375, 0.7724, 0.4478], ["O", 0.1711, 0.3047, 0.8812], ["O", 0.5799, 0.2348, 0.5846], ["O", 0.5563, 0.9913, 0.9914], ["Nb", 0.1395, 0.7771, 0.2634], ["O", 0.4188, 0.0592, 0.2046], ["O", 0.7311, 0.6618, 0.282], ["O", 0.1887, 0.132, 0.2724], ["Nb", 0.9458, 0.3662, 0.4689], ["Nb", 0.7504, 0.0943, 0.2777], ["Nb", 0.272, 0.2149, 0.7812], ["O", 0.0901, 0.439, 0.4165], ["Nb", 0.7012, 0.9956, 0.0223], ["O", 0.7857, 0.1057, 0.9461], ["O", 0.5379, 0.7726, 0.8425], ["Nb", 0.2768, 0.5563, 0.7854], ["O", 0.7529, 0.2377, 0.3146], ["O", 0.9502, 0.2224, 0.8264], ["O", 0.6107, 0.7469, 0.0661], ["O", 0.601, 0.0156, 0.7495], ["O", 0.7697, 0.723, 0.7512], ["Y", 0.4498, 0.9521, 0.8453], ["Nb", 0.2074, 0.4961, 0.3288], ["O", 0.2386, 0.647, 0.3646], ["O", 0.9868, 0.0105, 0.5174], ["O", 0.0033, 0.3043, 0.6032], ["O", 0.8836, 0.576, 0.1358], ["O", 0.6848, 0.6306, 0.5677], ["O", 0.1972, 0.4786, 0.1684], ["Nb", 0.9045, 0.8789, 0.4784], ["O", 0.458, 0.6748, 0.4831], ["Nb", 0.8826, 0.5991, 0.307], ["O", 0.7633, 0.8617, 0.9304], ["O", 0.2401, 0.7772, 0.5758], ["O", 0.2076, 0.6996, 0.7975], ["O", 0.3505, 0.93, 0.6933], ["O", 0.0315, 0.6504, 0.2794], ["O", 0.2829, 0.4864, 0.9329], ["O", 0.4016, 0.9118, 0.4636], ["O", 0.6732, 0.1069, 0.1436], ["O", 0.4071, 0.1403, 0.4235], ["O", 0.0886, 0.92, 0.1875], ["Nb", 0.2279, 0.8521, 0.73], ["Nb", 0.4688, 0.0141, 0.3546], ["Nb", 0.1751, 0.4003, 0.0285], ["O", 0.8171, 0.3095, 0.0745], ["O", 0.9738, 0.2425, 0.3723], ["O", 0.0487, 0.8498, 0.3852], ["O", 0.9167, 0.5414, 0.6807], ["O", 0.3473, 0.3038, 0.6741], ["O", 0.8636, 0.4182, 0.8819], ["O", 0.175, 0.4854, 0.7112], ["Nb", 0.1539, 0.889, 0.0257], ["Nb", 0.6873, 0.3122, 0.6447], ["O", 0.024, 0.8927, 0.9559], ["Nb", 0.8816, 0.5499, 0.981], ["O", 0.5283, 0.8507, 0.2827], ["Y", 0.9974, 0.1054, 0.6744], ["O", 0.7452, 0.9015, 0.1617], ["O", 0.1735, 0.14, 0.7018], ["O", 0.8868, 0.4295, 0.2964], ["O", 0.9357, 0.7796, 0.6173], ["O", 0.2668, 0.8782, 0.8967]]}, "run_times": ["r²SCAN and HSE06 on the channel's crystal in our DFT code (8 atoms): 26 s on 16 vCPUs (Intel Xeon).", "melt and quench of the insulator on the channel with PET-MAD, 10 runs (216 atoms): 656 to 1,357 s each on 16 vCPUs (AMD EPYC, Intel Xeon).", "r²SCAN relaxation of the stack in our DFT code, 10 runs (216 atoms): 137 to 649 s each on 16 vCPUs (AMD EPYC, Intel Xeon).", "melt, quench and vibrations of the glass with PET-MAD, on its energy's gradient, 6 runs (99 atoms): 3,350 to 3,581 s each on 4 vCPUs (AMD EPYC).", "r²SCAN relaxation of the glass in our DFT code, 6 runs (99 atoms): 157 to 786 s each on 16 vCPUs (AMD EPYC, Intel Xeon).", "levels of the glass in our DFT code, once with HSE06 and twice with dielectric-dependent PBE0, 6 runs (99 atoms): 423 to 667 s each on 16 vCPUs (Intel Xeon)."]}